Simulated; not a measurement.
{"formula": "Cs2Li3I5", "space_group": "C2/m", "property": "band gap under pressure", "method": {"name": "r²SCAN+rVV10, from cells of slightly less and more volume with the shape and atoms relaxed, at 0 K", "program": "dft", "known_error": "In our tests of r²SCAN on nine mostly stiff crystals without moments, the gap's dE/d ln V was on average 1.0 eV from the measured one and its dE/dP 7 meV per GPa, though a soft crystal's error per GPa can be many times that."}, "notes": ["The slopes leave out spin–orbit coupling, which can change them.", "The remaining notes are on the crystal's structure and ground state.", "The gap of a halide in r²SCAN+rVV10 is typically 25 to 35% too narrow, by our tests.", "With spin–orbit coupling a gap in r²SCAN+rVV10 is usually too narrow, so it needn't be nearer the real one than the gap without."], "values": {"gap_slope_with_pressure_meV_per_GPa": null, "gap_slope_with_log_volume_eV": null, "least_direct_gap_slope_with_log_volume_eV": -1.89, "hydrostatic_bulk_modulus_GPa": 14.1}, "structure": {"cell": {"a": 16.652, "b": 4.653, "c": 10.834, "beta": 115.58}, "sites": [["Cs", "4i", 0.1841, 0, 0.7256], ["Li", "2a", 0, 0, 0], ["Li", "4i", 0.4489, 0, 0.7071], ["I", "2d", 0, 0.5, 0.5], ["I", "4i", 0.1418, 0, 0.3079], ["I", "4i", 0.3972, 0, 0.0588]], "relaxed_in": "r²SCAN+rVV10", "starting_structure": "a calculated one from the Materials Project"}, "ground_state": {"method": "r²SCAN+rVV10", "program": "dft", "energy_above_hull_meV_per_atom": 0, "band_gap_eV": 4.55, "band_gap_with_spin_orbit_eV": 4.29, "magnetic_order": "none"}, "notes_on_the_results": {"notes": ["With 2% less and more volume (steps of 0.02 in ln V), and the shape and atoms relaxed, the pressure changes by +0.30 and −0.27 GPa, which is a bulk modulus of 14.1 GPa. Each 1% of volume changes a by 0.23%, b by 0.37% and c by 0.39%, and the angles too.", "The r²SCAN+rVV10 gap changes by −18 meV when squeezed and by −39 meV when stretched. Those make no single slope, as the bottom of the conduction bands moves to another k-point when squeezed. The squeezed side alone gives a dE/d ln V of 0.89 eV and the stretched side −1.94, and neither counts as a result.", "The least direct gap changes by +37 meV when squeezed and by −39 meV when stretched, so its dE/d ln V is −1.89 eV and its dE/dP is 134.0 meV per GPa."]}, "run_times": {"this_property": ["r²SCAN+rVV10 relaxation in a fixed cell, 7 runs (10 atoms, 108 k-points): from 9 s (1 step) to 22 s (4 steps) on 16 vCPUs (AMD EPYC), summing to 98 s.", "r²SCAN+rVV10 single point with band energies, 3 runs (10 atoms, 30 k-points, bands at 38 k-points): 8 to 9 s each on 16 vCPUs (AMD EPYC), summing to 26 s.", "Together these used 33 vCPU-minutes."]}}